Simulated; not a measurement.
{"formula": "FeCo6Ga", "space_group": "P-6m2", "property": "plasma frequency and Fermi velocity", "method": {"name": "r²SCAN", "program": "The DFT code and BoltzTraP2 26.3.1", "known_error": "In our tests on 28 metals, its plasma frequencies missed the measured ones by 13% in the median and were mostly too high, most of all in the magnets Fe and FeSn, at 1.7 and 2.6 times the measured."}, "notes": ["BoltzTraP2 interpolated the bands from 444 irreducible k-points. The sums over the Fermi surface are at 300 K, without spin–orbit coupling. The plasma frequency is Drude's, unscreened. All electrons are taken to have one mean free path λ, which isn't calculated. Correlations that make electrons heavier are left out.", "These are the figures of the magnetic order that is given, and can change much with that order.", "The remaining notes are on the crystal's structure and ground state.", "r²SCAN puts the magnetic metals Cr, Fe and Co too low in energy beside many of their compounds, so one that has been made can seem unstable, most of all where that element is among its competing phases.", "r²SCAN can give a metal moments that are too large, or that the real one lacks, and can choose the wrong order."], "values": {"plasma_frequency_eV": 5.11, "rms_fermi_velocity_1e5_m_per_s": 3.52, "resistivity_times_mean_free_path_1e-16_ohm_m2": 9.87, "lowest_plasma_frequency_eV": 4.89, "highest_plasma_frequency_eV": 5.53, "resistivity_times_mean_free_path_along_best_axis_1e-16_ohm_m2": 8.93, "resistivity_times_mean_free_path_along_worst_axis_1e-16_ohm_m2": 10.4, "spin_polarisation_of_current_percent": 73}, "structure": {"cell": {"a": 5.024, "c": 4.1}, "sites": [["Fe", "1a", 0, 0, 0], ["Co", "3j", 0.5023, 0.4977, 0], ["Co", "3k", 0.8322, 0.1678, 0.5], ["Ga", "1d", "1/3", "2/3", 0.5]], "relaxed_in": "r²SCAN", "starting_structure": "a calculated one from the Alexandria database"}, "ground_state": {"method": "r²SCAN", "program": "dft", "energy_above_hull_meV_per_atom": 152, "magnetic_order": "ferromagnetic"}, "notes_on_the_results": {"notes": ["The plasma frequency is 4.89 eV in the ab plane and 5.53 along c, with a root mean square of 5.11.", "The resistivity times λ is 10.4 × 10⁻¹⁶ Ω m² in the ab plane and 8.93 along c, with a harmonic mean of 9.87.", "The mean plasma frequency is 4.75 eV for the majority spin and 1.89 eV for the minority spin, which add in squares. In these sums the two spins have 0.16 and 0.75 states per eV and atom, with root-mean-square velocities of 7.85 and 1.43 × 10⁵ m/s. With one relaxation time, the current's spin polarisation is 73%, in favour of the majority spin."]}, "run_times": {"this_property": ["r²SCAN single point with band energies, 5 runs (8 atoms, 1,200 k-points, spin-polarised): from 16 s (bands at 72 k-points) to 33 s (bands at 320 k-points) on 16 vCPUs (AMD EPYC), summing to 2.1 min.", "BoltzTraP2, band interpolation and Boltzmann transport, 3 runs (8 atoms, 15 bands): from 42 s (189 irreducible k-points) to 63 s (444 irreducible k-points) on 4 vCPUs (AMD EPYC), summing to 2.5 min.", "Together these used 43 vCPU-minutes."]}}